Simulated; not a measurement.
{"formula": "Ag3CuO2", "space_group": "R-3m", "property": "band gap", "method": {"name": "HSE06, without phonons or spin–orbit coupling, but for the values that name the coupling", "program": "dft", "known_error": "In our tests on 80 compounds of Cu or Ag, HSE06 missed the measured gap by 0.35 eV on average, and was usually too narrow."}, "notes": ["The remaining notes are on the crystal's structure and ground state.", "r²SCAN binds monovalent Cu in oxides too weakly against divalent Cu and the metal, by about 0.1 eV for each Cu atom in our test against measurement. So it makes Cu₂O unstable against CuO and Cu, though the real one is stable."], "structure": {"cell": {"a": 6.984, "c": 7.057}, "sites": [["Ag", "9d", 0.5, 0, 0.5], ["Cu", "3b", 0, 0, 0.5], ["O", "6c", 0, 0, 0.2455]], "relaxed_in": "r²SCAN", "starting_structure": "a calculated one from the Open Quantum Materials Database"}, "values": {"band_gap_eV": 1.27, "gap_type": "direct", "valence_top_at": "Γ", "conduction_bottom_at": "Γ", "least_direct_gap_eV": 1.27, "band_gap_with_spin_orbit_eV": 1.24}, "ground_state": {"method": "r²SCAN", "program": "dft", "energy_above_hull_meV_per_atom": 84, "band_gap_eV": 0.33, "magnetic_order": "none"}, "notes_on_the_results": {"notes": ["The gap with spin–orbit coupling is HSE06's, less the 0.03 eV that the coupling takes from the gap in r²SCAN on this structure."]}, "run_times": {"this_property": ["HSE06 single point (6 atoms, 175 k-points): 8 s on 16 vCPUs (AMD EPYC).", "r²SCAN+SOC single point with band energies (6 atoms, 175 k-points, with a search for the band edges over many further k-points): 9 s on 16 vCPUs (Intel Xeon).", "Together these used 4.5 vCPU-minutes.", "Of these, the runs added for a study of the band edges with spin–orbit coupling (methods run: r²SCAN+SOC) used 2.4 vCPU-minutes.", "A calculation may also rest on runs that weren't added for it."]}}